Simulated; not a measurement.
{"formula": "Tl(H2S)(SH)", "space_group": "P-1", "property": "band gap", "method": {"name": "HSE06, without phonons or spin–orbit coupling, but for the values that name the coupling", "program": "dft", "known_error": "In our tests on 150 semiconductors to which it gave 1 to 4 eV, HSE06 missed the measured gap by 0.3 eV on average, and was up to about 1 eV too narrow in ionic ones."}, "notes": ["HSE06's band edges were sought on its k-mesh, at points where the ground state's bands lie at or near their edges, and where its own levels pointed to a narrower gap. So a place that symmetry doesn't fix is usually taken from those bands, and is only rough.", "The change that spin–orbit coupling makes to the gap is from HSE06 made self-consistent with it.", "In our tests on 16 gaps under 4 eV, HSE06 with the coupling was 0.2 eV narrower than measured on average, and it can be 1 eV narrower in an ionic crystal.", "Coordinates of k are in the reciprocal axes of the conventional cell."], "values": {"band_gap_eV": 2.96, "gap_type": "indirect", "valence_top_at": "near k = (0.13, 0.1, 0.24)", "conduction_bottom_at": "near k = (0.03, 0.2, 0.27)", "least_direct_gap_eV": 3.02, "least_direct_gap_at": "near k = (0.06, 0.16, 0.27)", "band_gap_with_spin_orbit_eV": 2.81, "least_direct_gap_with_spin_orbit_eV": 2.88}, "structure": {"cell": {"a": 5.071, "b": 6.614, "c": 7.653, "alpha": 66.8, "beta": 74.58, "gamma": 69.14}, "sites": [["Tl", "2i", -0.0041, 0.1452, 0.2125], ["H", "2i", 0.2373, 0.4832, 0.4995], ["H", "2i", 0.3551, 0.5678, 0.1407], ["H", "2i", 0.4311, 0.238, 0.7119], ["S", "2i", 0.3458, 0.2537, 0.5481], ["S", "2i", 0.3945, 0.7774, 0.047]], "relaxed_in": "r²SCAN+rVV10", "starting_structure": "a calculated one from the Alexandria database"}, "ground_state": {"method": "r²SCAN+rVV10", "program": "dft", "energy_above_hull_meV_per_atom": 29, "band_gap_eV": 2.49, "band_gap_with_spin_orbit_eV": 2.34, "magnetic_order": "none"}, "notes_on_the_results": {"notes": ["At their nearest, the two edges' k-points lie 0.19 Å⁻¹ apart."]}, "run_times": {"this_property": ["HSE06 single point with band energies, 2 runs (12 atoms): 15 s (24 k-points, bands at 5 k-points) and 17 s (60 k-points, bands at 9 k-points) on 16 vCPUs (Intel Xeon).", "HSE06+SOC single point with band energies (12 atoms, 24 k-points, bands at 5 k-points): 76 s on 16 vCPUs (Intel Xeon).", "Together these used 29 vCPU-minutes."]}}